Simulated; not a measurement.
{"formula": "Cu3AsSe3S", "space_group": "Cm", "property": "Seebeck coefficient against doping and temperature", "of": {"carriers": "electrons"}, "method": {"name": "Boltzmann equation at a constant relaxation time, on HSE06's bands with spin–orbit coupling, as our own script fitted them to its levels and r²SCAN's", "program": "The DFT code and BoltzTraP2 26.3.1", "known_error": "In our tests on five undoped semimetals at 300 K, it had the wrong sign in two, and missed the measured coefficients by 8 to 79 μV/K, while it gave another, Fe₂VAl, a false gap of about 1 eV. In later tests with the DFT code on ScAs and WSi₂, whose bands overlap by over 1 eV, it had the right signs, and missed their small coefficients by up to 7 μV/K. Our only test on a doped crystal whose bands overlap by over 0.1 eV in r²SCAN was Cu₃SbSe₄, which is really a semiconductor, and there it missed measured coefficients by up to 370 μV/K."}, "notes": ["BoltzTraP2 interpolated the bands from 610 k-points that symmetry leaves distinct, and misses further points near the edges by about 2 meV.", "Each mass is that of one parabolic band with as many electrons and the same conductivity or Seebeck coefficient. Those are of the electrons alone, and count the undoped crystal's own among them.", "The values without an axis are for grains of all orientations side by side. In so low a symmetry the axes are the conductivity's principal ones, which are found anew at each doping and temperature.", "While one sign of carrier conducts, the coefficient depends on how the relaxation time changes with energy, and not on its length. The second set of values has scattering in proportion to the density of states, which in doped crystals missed measurements by more, nearly always falling short, and sometimes had the wrong sign. Among undoped semimetals it had the measured sign in CoSi, NbP, NbAs, TaAs and ScAs, but on r²SCAN's bands not in Fe₂VAl.", "Doping only moves the Fermi level in the static crystal's bands, which is crude at 10²¹ per cm³. Phonon drag and polarons are left out, and whether the crystal can be so doped or so heated isn't calculated.", "The remaining notes are on the crystal's structure and ground state.", "r²SCAN puts Cu's and Ag's filled d levels too high, so such a compound's gap is typically 0.6 to 1.1 eV too narrow, and can close."], "caution": "Some of these results are doubtful; see the notes after them.", "structure": {"cell": {"a": 7.739, "b": 7.787, "c": 6.666, "beta": 125.11}, "sites": [["Cu", "2a", 0, 0, 0], ["Cu", "4b", 0.0224, 0.2632, 0.5252], ["As", "2a", 0.5228, 0, 0.0103], ["Se", "2a", 0.1359, 0, 0.7512], ["Se", "4b", 0.1451, 0.2454, 0.2693], ["S", "2a", 0.6414, 0, 0.7601]], "relaxed_in": "r²SCAN", "starting_structure": "a calculated one from the Open Quantum Materials Database"}, "values": {"net_doping_per_cm3": [1e+18, 1e+19, 1e+20, 1e+21], "seebeck_coefficient_microvolt_per_K": {"300 K": [-13, -57, -71, -23], "600 K": [9, -14, -107, -50], "900 K": [27, 16, -71, -76]}, "seebeck_coefficient_with_scattering_by_density_of_states_microvolt_per_K": {"300 K": [-56, -53, -22, 5], "600 K": [-44, -46, -40, 9], "900 K": [-31, -33, -38, 6]}, "seebeck_coefficient_by_axis_microvolt_per_K": {"best conducting": {"300 K": [60, -99, -68, -27], "600 K": [57, 31, -117, -56], "900 K": [49, 37, -109, -81]}, "second": {"300 K": [-80, -8, -81, -27], "600 K": [-58, -75, -116, -57], "900 K": [-36, -46, -69, -84]}, "third": {"300 K": [-19, -52, -63, 5], "600 K": [27, 6, -81, -12], "900 K": [75, 66, -14, -36]}}, "conductivity_over_relaxation_time_1e18_per_ohm_m_s": {"300 K": [1.6, 1.8, 7.1, 37], "600 K": [4.1, 4.2, 7.2, 36], "900 K": [7.9, 7.9, 9.1, 34]}, "conductivity_over_relaxation_time_by_axis_1e18_per_ohm_m_s": {"best conducting": {"300 K": [1.8, 2.1, 9.0, 51], "600 K": [4.5, 4.5, 8.9, 49], "900 K": [8.8, 8.8, 11, 46]}, "second": {"300 K": [1.8, 1.7, 6.6, 46], "600 K": [4.2, 4.4, 7.1, 44], "900 K": [8.0, 8.1, 9.7, 42]}, "third": {"300 K": [1.4, 1.6, 5.8, 15], "600 K": [3.6, 3.6, 5.6, 15], "900 K": [6.7, 6.7, 6.9, 15]}}, "undoped_seebeck_coefficient_microvolt_per_K": {"300 K": -7, "600 K": 11, "900 K": 29}, "undoped_seebeck_coefficient_with_scattering_by_density_of_states_microvolt_per_K": {"300 K": -56, "600 K": -44, "900 K": -31}, "undoped_seebeck_coefficient_by_axis_microvolt_per_K": {"best conducting": {"300 K": 65, "600 K": 60, "900 K": 50}, "second": {"300 K": -78, "600 K": -56, "900 K": -35}, "third": {"300 K": -14, "600 K": 29, "900 K": 76}}, "undoped_conductivity_over_relaxation_time_1e18_per_ohm_m_s": {"300 K": 1.6, "600 K": 4.1, "900 K": 7.9}, "undoped_conductivity_over_relaxation_time_by_axis_1e18_per_ohm_m_s": {"best conducting": {"300 K": 1.8, "600 K": 4.6, "900 K": 8.9}, "second": {"300 K": 1.7, "600 K": 4.2, "900 K": 8.0}, "third": {"300 K": 1.4, "600 K": 3.6, "900 K": 6.7}}, "undoped_carriers_of_each_sign_per_cm3": {"300 K": 1.1e+19, "600 K": 3.2e+19, "900 K": 7e+19}, "fermi_level_above_the_conduction_band_bottom_eV": {"300 K": [0.04, 0.06, 0.17, 0.46], "600 K": [0.06, 0.07, 0.15, 0.45], "900 K": [0.07, 0.08, 0.14, 0.43]}, "conductivity_mass_in_electron_masses": {"300 K": [0.31, 0.32, 0.4, 0.76], "600 K": [0.38, 0.39, 0.43, 0.78], "900 K": [0.47, 0.47, 0.5, 0.82]}, "seebeck_mass_in_electron_masses": {"300 K": [0.35, 0.37, 0.53, 0.76], "600 K": [0.49, 0.49, 0.57, 0.85], "900 K": [0.59, 0.6, 0.63, 0.88]}, "highest_power_factor_over_relaxation_time_1e10_W_per_m_K2_s": {"300 K": 3.6, "600 K": 12, "900 K": 20}, "doping_at_that_power_factor_per_cm3": {"300 K": 2e+20, "600 K": 3e+20, "900 K": 6e+20}, "seebeck_coefficient_at_that_power_factor_microvolt_per_K": {"300 K": -55, "600 K": -88, "900 K": -89}, "with_a_coefficient_of_at_least_100_microvolt_per_K": {"highest_power_factor_over_relaxation_time_1e10_W_per_m_K2_s": {"600 K": 11, "900 K": 19}, "doping_at_that_power_factor_per_cm3": {"600 K": 2e+20, "900 K": 4e+20}, "seebeck_coefficient_at_that_power_factor_microvolt_per_K": {"600 K": -100, "900 K": -101}}, "overlap_of_these_bands_eV": 0.05}, "ground_state": {"method": "r²SCAN", "program": "dft", "energy_above_hull_meV_per_atom": 13, "magnetic_order": "none"}, "notes_on_the_results": {"notes": ["The bands are r²SCAN's, corrected by a fit to HSE06's own levels at 64 k-points. Near the edges the fit misses a point that is left out of it by about 29 meV, on average.", "The bands have an overlap of 0.05 eV, against an overlap of 0.48 eV in r²SCAN with spin–orbit coupling. A narrow gap or an overlap can change much with the method, and these results with it. HSE06 was made self-consistent on a thin k-mesh, which can widen a narrow gap by about 0.05 eV.", "Within 0.3 eV of their bottom, the conduction bands have minima at the zone-boundary point k = (0, 1, 0) (one valley), at the zone-boundary point k = (1, 0, −0.5) (one valley, 0.08 eV higher) and at a point near k = (0, 0.06, 0) (2 valleys, with one spin, 0.22 eV higher). Here k is in the reciprocal axes of the conventional cell. Near the valence band's top the fit misses one of HSE06's own levels by 74 meV. Near the conduction band's bottom the fit misses one of HSE06's own levels by 58 meV, so a valley there may be only the fit's, and the electrons' masses and coefficients may be well off. Valleys with a barrier of under 15 meV between them count as one. Where the coupling parts the spins, a valley that is named for a point may lie beside it.", "If the real crystal has a gap, even HSE06 may leave it too narrow or closed, since the structure was relaxed without one, which can move the bonds that set it.", "The undoped crystal's own electrons and holes change the coefficient by 10 μV/K or more up to 10¹⁹ per cm³ at 300 K, up to 10²⁰ at 600 K and up to 10²⁰ at 900 K, and the second set's often at heavier doping and lower temperature too. Those values, of which some even have their sign reversed, hang on the overlap, and on giving electrons and holes the same relaxation time.", "The undoped values hang on the overlap, and the coefficient above all on the assumption that electrons and holes have the same relaxation time. At 600 and 900 K the two sets disagree even in its sign, so the bands alone don't settle it.", "The highest power factor is sought among the dopings of 10¹⁷ to 10²¹ per cm³ that give the coefficient the carriers' own sign, and leave the Fermi level within 0.5 eV of the overlap. At 300, 600 and 900 K its coefficient is under 100 μV/K in size, so the carriers' own conduction of heat would leave a poor thermoelectric."]}, "run_times": {"this_property": ["r²SCAN+SOC single point with band energies, 13 runs (8 atoms, 320 k-points): from 43 s (bands at 14 k-points) to 78 s (bands at 98 k-points) on 16 vCPUs (AMD EPYC), summing to 14 min.", "Gaussian-process model of a hybrid's correction to the bands, 5 runs: 2 to 5 s each on 4 vCPUs (AMD EPYC), summing to 19 s.", "HSE06+SOC single point with band energies, 4 runs (8 atoms, 3×3×3 k-mesh, light settings): from 2.5 min (bands at 12 k-points) to 4.4 min (bands at 18 k-points) on 16 vCPUs (AMD EPYC), summing to 13 min.", "BoltzTraP2, band interpolation and Boltzmann transport (8 atoms, 8 bands, 610 irreducible k-points): 34 s on 4 vCPUs (AMD EPYC).", "BoltzTraP2, band interpolation and search for valleys (8 atoms, 8 bands, 610 irreducible k-points): 34 s on 4 vCPUs (AMD EPYC).", "Together these used 7.1 vCPU-hours."]}}